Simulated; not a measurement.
{"material": "amorphous SiO₂/largely crystalline HfO₂ with an oxide layer of 75% Y and 25% Tl", "family": "dipole layers between amorphous silica and largely crystalline hafnia", "design": {"dopant": "Tl", "codopant": "Y", "share": 75}, "added_cations_1e14_per_cm2": {"Tl": 1.81, "Y": 5.44}, "method": "Learned potentials made this structure. NEP89 quenched the two films, and PET-MAD relaxed them, and then, with every mass set to 25 u, melted the middle of the stack at 5000 K, held it at 3200 K for 4.5 ps, cooled it to 1400 K in 9 ps and then to 100 K, and relaxed it. r²SCAN at 500 eV (PAW, Γ point, dipole correction) then relaxed it for up to 12 steps, towards 0.12 eV/Å. Atoms tagged 0 stayed where the potentials put them, and those tagged 2 moved as one body. The undoped stacks' and crystalline oxides' values were calculated beforehand in the DFT code, with the same PAW files. A threshold shift is the vacuum step of a blank, which is the same stack with a layer of HfO₂, less this stack's.", "check_against_measurements": "This method missed its check: for six elements, differences between mean shifts were 0.32 V off, where 0.25 was allowed and predicting no change gives 0.44. That supports a large change's direction, and not its size. The other quantities are unchecked. No measured shift was compared for Tl. Measured with Y alone, in other stacks: −0.14 V for 0.1 nm of its oxide, and −0.22 V for 0.7 nm (Zheng et al., IEEE Transactions on Electron Devices, 2022).", "limits": "There is no silicon channel, gate metal or fixed charge, and the layer was put at the interface by hand. The potentials have no explicit long-range electrostatics. PET-MAD's energies favour large dipoles more than r²SCAN's do, so it probably exaggerates differences between layers. The slab's free faces can set its gap. The melt's height is fixed by an assumed volume for each oxide, which the added thickness mostly repeats.", "note": "This is one small glass. Its step scatters from glass to glass by 0.6 to 1.2 V, depending on the layer, so only the mean of many is a prediction. A state's shares are as the DFT code divides it among the atoms, and another division would give other shares.", "zero_of_the_shifts": "The blank only adds HfO₂ to HfO₂, which should shift nothing, yet its vacuum step lies 0.26 ± 0.05 V from that of the stack with no layer, for an unknown cause. So the zero of these shifts is unsure by about that much, and those from the blank were mostly more negative than the measured ones.", "threshold_shift_of_all_cells_V": {"mean": -0.614, "standard_error": 0.071, "cells": 126, "mean_from_the_stack_with_no_layer": -0.345}, "r2SCAN": {"vacuum_step_hafnia_less_silica_eV": -0.501, "slab_gap_eV": 3.479, "highest_filled_state_shares": {"Si": 0.0, "O": 0.73, "Hf": 0.05, "Y": 0.01, "Tl": 0.21}, "lowest_empty_state_shares": {"Si": 0.0, "O": 0.34, "Hf": 0.3, "Y": 0.02, "Tl": 0.33}, "threshold_shift_V": -0.979, "largest_force_left_eV_per_angstrom": 0.092, "dopants": {"Tl": {"effective_coordination_number": 3.64, "oxygen_bond_angstrom": 2.634, "share_of_its_oxygens_on_Si": 0.11, "share_of_its_oxygens_on_Hf": 0.89}, "Y": {"effective_coordination_number": 4.98, "oxygen_bond_angstrom": 2.255, "share_of_its_oxygens_on_Si": 0.62, "share_of_its_oxygens_on_Hf": 0.5}}, "Si_O_Si_bridges": 40, "oxygens_on_one_Si": 16, "O_O_bonds": 0}, "structure_from_the_learned_potentials": {"cell_angstrom": [10.5, 10.5, 29.0], "elements": "Si O Si O O O O O O Si O O Si O O O Si O O O Si O O O Si O O O O O Si O Si Si Si Si Si Si O O O O O Si Si O O O Si O O Si O Si Si O O Si O Si O O O O Si O O O O O Si O O Hf O O O O O O O O Hf Hf O Hf O O Hf O O O O O O O O O Hf Hf Hf Hf Hf Hf Hf O Hf O O O O O Hf Hf Hf Hf O O O Hf O O O Hf O O O Hf O O O O O Hf Hf O O O O Hf O Hf O O Y Y O Y O Y Y O O O O O O O O Tl Y Tl", "tags": "001010011000010001111111000001010000111000110110110101100110010001101110211221221112112121212112221212111221111211212211222211222212122112121221111111111111111111", "positions_angstrom": [[4.132, 8.754, 5.805], [2.688, 8.373, 5.104], [4.735, 6.275, 16.94], [7.721, 10.191, 6.167], [10.295, 7.264, 11.687], [3.812, 10.216, 6.413], [1.936, 1.716, 5.924], [4.054, 2.811, 10.085], [3.09, 8.805, 12.394], [5.612, 3.394, 6.517], [0.353, 2.418, 8.014], [10.269, 0.332, 6.52], [8.254, 7.881, 8.341], [9.572, 2.915, 10.147], [8.756, 3.938, 7.776], [3.432, 5.638, 8.224], [9.342, 2.672, 8.607], [1.738, 1.491, 10.374], [2.272, 6.346, 12.01], [6.612, 2.635, 10.62], [3.397, 7.426, 11.573], [5.48, 4.964, 10.434], [3.263, 5.772, 17.314], [1.272, 6.173, 9.644], [0.407, 1.832, 6.475], [3.043, 1.366, 8.193], [9.001, 9.326, 8.324], [4.945, 4.82, 6.094], [0.233, 7.231, 5.425], [0.113, 4.768, 11.738], [9.237, 6.753, 5.864], [3.338, 7.721, 9.974], [8.638, 3.799, 6.149], [2.546, 6.866, 8.848], [3.883, 5.871, 6.669], [1.753, 7.31, 5.951], [0.848, 6.182, 11.195], [7.354, 2.076, 11.993], [4.87, 7.018, 12.079], [9.83, 2.774, 5.648], [2.514, 5.866, 5.773], [5.71, 3.415, 8.121], [2.534, 0.701, 12.742], [1.189, 0.948, 11.798], [7.04, 8.724, 5.947], [8.499, 3.333, 12.377], [8.047, 8.092, 15.838], [8.46, 1.379, 8.129], [5.505, 3.467, 9.766], [0.368, 10.101, 11.767], [4.424, 7.41, 6.693], [9.185, 8.487, 14.744], [5.634, 8.903, 5.143], [5.83, 5.651, 11.875], [9.945, 3.26, 11.65], [9.16, 6.843, 7.486], [8.917, 5.226, 5.436], [3.234, 1.461, 9.78], [8.076, 7.696, 9.894], [3.354, 1.25, 6.625], [6.888, 8.104, 7.469], [0.397, 2.23, 12.421], [7.098, 3.296, 5.852], [4.581, 2.198, 6.113], [8.854, 0.055, 7.279], [5.146, 10.221, 13.073], [3.989, 0.231, 10.612], [1.863, 7.658, 7.57], [7.272, 6.288, 11.997], [5.582, 4.785, 13.194], [3.812, 10.312, 12.18], [8.114, 7.74, 5.201], [9.102, 1.54, 23.842], [6.55, 1.766, 18.08], [6.87, 2.246, 15.975], [6.293, 1.538, 23.892], [9.103, 5.043, 23.84], [7.958, 8.476, 20.007], [1.363, 3.289, 22.081], [3.858, 8.539, 23.843], [0.552, 6.991, 18.176], [0.549, 4.437, 17.009], [4.035, 9.588, 16.737], [10.397, 10.287, 23.469], [4.914, 1.082, 17.008], [3.975, 3.024, 19.908], [3.853, 1.545, 23.838], [7.802, 5.078, 20.282], [7.73, 1.54, 22.369], [5.621, 6.658, 18.277], [3.894, 6.788, 21.884], [10.471, 8.685, 20.048], [9.109, 8.541, 23.843], [5.777, 5.143, 16.334], [7.74, 0.147, 18.153], [3.85, 5.043, 23.844], [6.292, 5.038, 23.894], [3.888, 3.296, 21.883], [6.377, 3.905, 14.828], [5.147, 6.789, 23.469], [9.49, 6.952, 19.818], [2.482, 5.04, 22.367], [9.314, 3.229, 19.808], [5.335, 1.119, 14.885], [6.871, 5.067, 18.565], [6.613, 3.29, 22.08], [10.4, 6.789, 23.465], [10.376, 1.66, 19.469], [2.609, 8.727, 20.143], [7.939, 1.651, 20.254], [10.282, 9.994, 17.925], [9.139, 3.288, 21.886], [1.592, 5.284, 18.41], [1.329, 8.92, 18.445], [7.73, 5.04, 22.369], [3.906, 10.277, 19.786], [9.142, 10.288, 21.885], [1.043, 5.04, 23.89], [2.745, 1.52, 20.275], [9.236, 10.456, 19.649], [1.043, 1.538, 23.896], [6.299, 8.541, 23.895], [6.616, 10.288, 22.077], [5.142, 3.29, 23.467], [4.498, 2.932, 14.956], [8.081, 3.434, 18.134], [6.618, 6.791, 22.082], [5.15, 10.288, 23.467], [1.366, 10.29, 22.081], [3.893, 10.286, 21.886], [10.187, 7.162, 14.667], [9.143, 6.791, 21.883], [5.087, 9.264, 18.483], [2.485, 8.541, 22.369], [2.479, 1.54, 22.37], [2.19, 8.603, 16.447], [2.714, 4.605, 19.97], [1.369, 6.791, 22.075], [10.424, 5.013, 19.741], [10.393, 3.288, 23.469], [3.405, 0.096, 15.093], [7.735, 8.54, 22.37], [1.05, 8.538, 23.892], [8.351, 6.508, 18.091], [6.141, 8.307, 14.21], [7.058, 8.534, 17.901], [5.254, 1.364, 19.664], [8.934, 9.178, 11.275], [8.027, 0.669, 11.67], [9.573, 5.84, 16.387], [1.708, 9.322, 14.484], [5.98, 9.79, 15.649], [6.494, 2.141, 13.373], [4.774, 7.577, 15.936], [2.742, 10.406, 18.134], [5.447, 3.666, 18.658], [8.278, 8.432, 13.348], [10.127, 9.778, 14.837], [8.217, 4.946, 14.87], [9.875, 1.481, 16.401], [8.982, 5.942, 13.038], [3.101, 2.798, 16.768]]}, "structure_after_r2SCAN": {"cell_angstrom": [10.5, 10.5, 29.0], "elements": "Si O Si O O O O O O Si O O Si O O O Si O O O Si O O O Si O O O O O Si O Si Si Si Si Si Si O O O O O Si Si O O O Si O O Si O Si Si O O Si O Si O O O O Si O O O O O Si O O Hf O O O O O O O O Hf Hf O Hf O O Hf O O O O O O O O O Hf Hf Hf Hf Hf Hf Hf O Hf O O O O O Hf Hf Hf Hf O O O Hf O O O Hf O O O Hf O O O O O Hf Hf O O O O Hf O Hf O O Y Y O Y O Y Y O O O O O O O O Tl Y Tl", "tags": "001010011000010001111111000001010000111000110110110101100110010001101110211221221112112121212112221212111221111211212211222211222212122112121221111111111111111111", "positions_angstrom": [[4.132, 8.754, 5.805], [2.688, 8.373, 5.104], [4.324, 6.298, 16.702], [7.721, 10.191, 6.167], [10.202, 7.272, 11.648], [3.812, 10.216, 6.413], [1.936, 1.716, 5.924], [3.993, 2.86, 10.071], [2.972, 8.853, 12.336], [5.612, 3.394, 6.517], [0.353, 2.418, 8.014], [10.269, 0.332, 6.52], [8.254, 7.881, 8.341], [9.531, 2.911, 10.142], [8.756, 3.938, 7.776], [3.432, 5.638, 8.224], [9.342, 2.672, 8.607], [1.666, 1.56, 10.329], [2.174, 6.397, 12.01], [6.552, 2.718, 10.614], [3.301, 7.462, 11.566], [5.382, 5.043, 10.323], [2.853, 5.791, 17.091], [1.256, 6.185, 9.632], [0.407, 1.832, 6.475], [3.043, 1.366, 8.193], [9.001, 9.326, 8.324], [4.945, 4.82, 6.094], [0.233, 7.231, 5.425], [0.06, 4.778, 11.701], [9.237, 6.753, 5.864], [3.318, 7.735, 9.964], [8.638, 3.799, 6.149], [2.546, 6.866, 8.848], [3.883, 5.871, 6.669], [1.753, 7.31, 5.951], [0.771, 6.202, 11.171], [7.287, 2.122, 11.969], [4.753, 7.035, 12.095], [9.83, 2.774, 5.648], [2.514, 5.866, 5.773], [5.71, 3.415, 8.121], [2.472, 0.781, 12.658], [1.121, 0.991, 11.743], [7.04, 8.724, 5.947], [8.433, 3.388, 12.347], [7.822, 8.09, 15.714], [8.46, 1.379, 8.129], [5.44, 3.516, 9.746], [0.325, 10.125, 11.71], [4.424, 7.41, 6.693], [8.961, 8.505, 14.628], [5.634, 8.903, 5.143], [5.691, 5.663, 11.799], [9.886, 3.279, 11.641], [9.16, 6.843, 7.486], [8.917, 5.226, 5.436], [3.179, 1.508, 9.775], [8.056, 7.689, 9.884], [3.354, 1.25, 6.625], [6.888, 8.104, 7.469], [0.313, 2.236, 12.413], [7.098, 3.296, 5.852], [4.581, 2.198, 6.113], [8.854, 0.055, 7.279], [5.055, 10.227, 13.012], [3.924, 0.263, 10.577], [1.863, 7.658, 7.57], [7.124, 6.298, 11.944], [5.375, 4.702, 13.017], [3.714, 10.347, 12.142], [8.114, 7.74, 5.201], [8.618, 1.617, 23.664], [6.188, 1.833, 18.038], [6.583, 2.269, 15.905], [5.809, 1.615, 23.714], [8.619, 5.12, 23.662], [7.53, 8.551, 19.853], [0.879, 3.366, 21.903], [3.374, 8.616, 23.665], [0.131, 7.064, 17.989], [0.132, 4.475, 16.887], [3.695, 9.587, 16.623], [9.913, 10.364, 23.291], [4.602, 1.088, 16.881], [3.517, 3.092, 19.742], [3.369, 1.622, 23.66], [7.338, 5.133, 20.12], [7.246, 1.617, 22.192], [5.19, 6.718, 18.036], [3.41, 6.865, 21.706], [10.044, 8.765, 19.878], [8.625, 8.618, 23.665], [5.366, 5.15, 16.132], [7.364, 0.201, 18.009], [3.366, 5.12, 23.666], [5.808, 5.115, 23.716], [3.404, 3.373, 21.706], [6.102, 3.898, 14.709], [4.663, 6.866, 23.291], [9.064, 7.044, 19.672], [1.998, 5.118, 22.19], [8.882, 3.345, 19.649], [5.16, 1.088, 14.83], [6.43, 5.137, 18.406], [6.129, 3.367, 21.902], [9.916, 6.866, 23.287], [9.934, 1.761, 19.354], [2.161, 8.807, 19.966], [7.458, 1.76, 20.037], [9.911, 10.111, 17.777], [8.655, 3.365, 21.708], [1.19, 5.365, 18.227], [0.928, 8.992, 18.276], [7.246, 5.117, 22.191], [3.481, 10.352, 19.627], [8.658, 10.365, 21.707], [0.56, 5.117, 23.713], [2.293, 1.592, 20.09], [8.831, 10.541, 19.488], [0.559, 1.615, 23.718], [5.815, 8.618, 23.717], [6.132, 10.366, 21.899], [4.659, 3.367, 23.289], [4.253, 2.856, 14.746], [7.673, 3.547, 17.969], [6.134, 6.868, 21.905], [4.666, 10.365, 23.29], [0.882, 10.367, 21.903], [3.409, 10.363, 21.708], [9.949, 7.168, 14.562], [8.659, 6.868, 21.705], [4.707, 9.305, 18.391], [2.002, 8.618, 22.191], [1.995, 1.617, 22.192], [1.849, 8.608, 16.332], [2.267, 4.68, 19.802], [0.885, 6.868, 21.897], [9.994, 5.109, 19.581], [9.909, 3.365, 23.291], [3.184, 0.008, 14.927], [7.251, 8.617, 22.192], [0.566, 8.615, 23.714], [7.912, 6.589, 17.964], [5.933, 8.301, 14.118], [6.672, 8.609, 17.739], [4.808, 1.438, 19.536], [8.859, 9.233, 11.241], [7.996, 0.745, 11.605], [9.17, 5.925, 16.3], [1.464, 9.249, 14.346], [5.734, 9.726, 15.635], [6.415, 2.134, 13.332], [4.37, 7.576, 15.676], [2.37, 10.465, 17.947], [5.021, 3.728, 18.517], [8.07, 8.48, 13.234], [9.913, 9.786, 14.712], [7.882, 5.027, 14.741], [9.5, 1.556, 16.228], [8.832, 5.91, 12.948], [2.786, 2.816, 16.517]]}, "run_times": ["melt and quench of 2 cells with the learned potential PET-MAD, 64 runs (162 atoms): 1,993 to 5,493 s each on 4 vCPUs (AMD EPYC, Intel Xeon).", "r²SCAN relaxation, 126 runs (162 atoms): 98 to 1,571 s each on 16 vCPUs (AMD EPYC, Intel Xeon).", "HSE06 single point, 3 runs (162 atoms): 834 to 1,563 s each on 16 vCPUs (Intel Xeon)."]}